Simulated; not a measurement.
{"formula": "K2CuNiF6", "space_group": "P4/mmm", "property": "band gap", "method": {"name": "HSE06, without phonons or spin–orbit coupling", "program": "dft", "known_error": "In our tests on 44 magnetic insulators of 3d metals, HSE06 missed the measured gap, mostly an edge of absorption, by 0.7 eV on average, and was usually too wide."}, "notes": ["The least direct gap is taken within one spin.", "HSE06 can hold up moments and open a false gap in a compound that is really a metal, as many with one d electron or a mixed valence are.", "The remaining notes are on the crystal's structure and ground state.", "r²SCAN+U can choose the wrong magnetic order, or give one to a crystal that really has none."], "caution": "The crystal's structure or ground state is in some doubt; see the notes after the results.", "structure": {"cell": {"a": 4.024, "c": 7.965}, "sites": [["K", "2g", 0, 0, 0.248], ["Cu", "1c", 0.5, 0.5, 0], ["Ni", "1d", 0.5, 0.5, 0.5], ["F", "2e", 0, 0.5, 0.5], ["F", "2f", 0, 0.5, 0], ["F", "2h", 0.5, 0.5, 0.2494]], "relaxed_in": "r²SCAN+U (U = 2.4 eV on Ni)", "starting_structure": "a calculated one, made by putting other elements into a structure from the Materials Project or the Crystallography Open Database and relaxing it with the learned potential PET-OMat"}, "values": {"band_gap_eV": 2.34, "gap_type": "indirect", "valence_top_at": "A", "conduction_bottom_at": "Γ", "least_direct_gap_eV": 3.08, "least_direct_gap_at": "A", "sizes_of_the_largest_moments_within_atomic_spheres_μB": {"Ni": 1.76, "Cu": 0.85}}, "ground_state": {"method": "r²SCAN+U", "program": "dft", "energy_above_hull_meV_per_atom": 19, "band_gap_eV": 0.0, "magnetic_order": "ferrimagnetic"}, "notes_on_the_results": {"notes": ["Both edges belong to the majority spin.", "The structure was relaxed as a metal's, since r²SCAN+U leaves it no gap.", "The remaining notes are on the crystal's structure and ground state.", "The Cu ions lie on a symmetry axis and, by a rough count from the net moment, may have their d level partly filled, and no run started from a Jahn–Teller distortion that alternates from ion to ion. So r²SCAN+U could have missed a gap that needs such a distortion, or an order of the orbitals or charges.", "The crystal comes out as a metal with its U, which suits insulators: a U favours moments, and an order of charges or orbitals that would open a gap can be missed."]}, "run_times": {"this_property": ["HSE06 single point with band energies (10 atoms, 128 k-points, bands at 1 k-point, spin-polarised): 14 s on 16 vCPUs (AMD EPYC)."]}}